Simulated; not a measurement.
{"formula": "CsTi3Bi5", "space_group": "P6/mmm", "property": "relaxed structure and ground state", "method": {"name": "PBEsol", "program": "dft", "in_general": "The crystal is relaxed with density functional theory in a plane-wave PAW code, using PBEsol, a GGA functional, with spin. DFT starts from a learned potential's guess (PET-MAD or PET-OMat) where that lies near the starting structure, and from the starting structure too where the guess goes far. A few collinear magnetic orders are tried wherever a moment survives, and the relaxation keeps the starting symmetry unless such an order lowers it. All this is at 0 K, for perfectly ordered crystals, without zero-point energy, spin–orbit coupling, a Hubbard U or long-range dispersion forces."}, "structure": {"cell": {"a": 5.735, "c": 9.437}, "sites": [["Cs", "1a", 0, 0, 0], ["Ti", "3g", 0.5, 0, 0.5], ["Bi", "1b", 0, 0, 0.5], ["Bi", "4h", "1/3", "2/3", 0.2429]], "relaxed_in": "PBEsol", "starting_structure": "a calculated one from the Open Quantum Materials Database", "before_relaxation": {"space_group": "P6/mmm", "cell": {"a": 5.799, "c": 9.372}, "sites": [["Cs", "1a", 0, 0, 0], ["Ti", "3g", 0.5, 0, 0.5], ["Bi", "1b", 0, 0, 0.5], ["Bi", "4h", "1/3", "2/3", 0.2387]]}}, "values": {"volume_Å3_per_atom": 29.87, "density_g_per_cm3": 8.16, "formation_energy_eV_per_atom": -0.343, "band_gap_eV": 0.0, "magnetic_order": "none"}, "notes_on_the_results": {"notes": ["Relaxed CsTi₃Bi₅: space group P6/mmm, 9 atoms in the primitive cell, 29.87 Å³ per atom, 8.16 g/cm³", "Neighbours: Cs has 14 Bi (12 at 4.03 and 2 at 4.72 Å). Ti has 4 Ti at 2.87 Å and 6 Bi (2 at 2.87 and 4 at 2.94 Å). Bi1 has 6 Ti at 2.87 Å, 12 Bi at 4.11 Å and 2 Cs at 4.72 Å. Bi2 has 3 Ti at 2.94 Å, 3 Bi at 3.31 Å and 3 Cs at 4.03 Å.", "Formation energy: −0.343 eV per atom, from bcc Cs (space group Im-3m), ω-Ti (space group P6/mmm; PBEsol puts this form 14 meV per atom lower than hcp Ti) and rhombohedral Bi (space group R-3m).", "Magnetism: no moments. No lower state came from starting with parallel or opposed spins.", "Band gap (PBEsol): none, so it is a metal. The density of states at the Fermi level, averaged over about 0.1 eV, is 0.49 per eV per atom."]}, "run_times": {"this_calculation": ["The learned potential PET-MAD, first guess at the structure, which DFT may not use (9 atoms): 19 s on 4 vCPUs (AMD EPYC).", "PBEsol single point, 10 runs: from 13 s (9 atoms, 144 k-points, light settings) to 88 s (18 atoms, 72 k-points, spin-polarised, light settings) on 4 vCPUs (Intel Xeon), summing to 6.1 min.", "PBEsol relaxation (9 atoms, 196 k-points, 7 steps): 45 s on 4 vCPUs (Intel Xeon).", "PBEsol single point with band energies (9 atoms, 245 k-points, bands at 90 k-points): 37 s on 4 vCPUs (Intel Xeon).", "Together these used 31 vCPU-minutes."]}}